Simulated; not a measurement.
{"formula": "CsSCN", "space_group": "Pnma", "property": "point defect", "of": {"defect": "interstitial H"}, "method": {"name": "HSE06 supercell at one k-point, with the atoms held where r²SCAN+rVV10 left them after a search in PBEsol, and corrected for its size", "program": "VASP 6.6.1, with our DFT code for the band gap and the permittivities, and pydefect 0.10.1 for the correction"}, "notes": ["Charges from +1 to −1 were calculated, in a supercell of 48 atoms whose images lie 10.0 Å apart. There, at one mean-value k-point, away from Γ, VASP relaxed eleven defect structures with PBEsol, and then, with r²SCAN+rVV10, the best at each charge that the defect held. A relaxation stops, often at its first step in the second functional, once it is predicted to gain under 4 meV more in the first or 8 meV in the second, and that gain is counted. One that runs out of steps may have up to 50 meV left. The size correction (after Kumagai and Oba) uses a static permittivity of 4.4 to 5.7 by axis.", "Only its likeliest places were calculated, so a lower one may have been missed. Only the nearest neighbours are listed, so longer bonds may be left out.", "The remaining notes are on the crystal's structure and ground state.", "The gap in r²SCAN+rVV10 is typically 20 to 30% too narrow, by our tests."], "caution": "Some of these results are doubtful; see the notes after them.", "structure": {"cell": {"a": 7.885, "b": 6.186, "c": 8.346}, "sites": [["Cs", "4c", 0.1768, 0.25, 0.1094], ["C", "4c", 0.1697, 0.25, 0.5605], ["N", "4c", 0.2845, 0.25, 0.4698], ["S", "4c", 0.0153, 0.25, 0.6906]], "relaxed_in": "r²SCAN+rVV10", "starting_structure": "a calculated one from the Materials Project"}, "values": {"host_band_gap_eV": 5.45, "stable_charges": [1, 0, -1], "transition_levels": [{"charges": "+1/0", "above_valence_band_eV": 2.81, "below_conduction_band_eV": 2.64}, {"charges": "0/-1", "above_valence_band_eV": 2.89, "below_conduction_band_eV": 2.56}]}, "ground_state": {"method": "r²SCAN+rVV10", "program": "our DFT code", "energy_above_hull_meV_per_atom": 9, "magnetic_order": "none"}, "notes_on_the_results": {"notes": ["VASP then ran HSE06 on three of the defect's structures and on the perfect cell, with the atoms held. Those are the states that were stable in r²SCAN or might become so, and the hybrid hasn't tested any other charge. The valence-band top is the perfect cell's highest level, moved by r²SCAN's step from its k-point to the true top, and the gap of 5.4 eV is HSE06's by our DFT code.", "As the Fermi level rises through the gap, the defect's charge goes from +1 to 0, then −1. (+1/0) lies 2.81 eV above the valence-band top and 2.64 eV below the conduction-band bottom. (0/−1) lies 2.89 eV above the valence-band top and 2.56 eV below the conduction-band bottom.", "Counting from the valence-band top, the study from r²SCAN+rVV10's energies, in the same gap, has (+1/0) at 2.70 eV; (0/−1) at 2.82 eV.", "At a charge of +1, it has 1 N at 1.06 Å. At a charge of 0, with one unpaired electron and 60% of the atoms' spin on one C, it has 1 N at 1.03 Å. At a charge of −1, it has 1 C at 1.13 Å.", "The charge 0 is stable by only 0.04 eV, which is within this method's error, so it may not be stable at all. HSE06 often makes so wide a gap too narrow, by a few tenths of an eV or, in the widest, by over 2 eV, so levels may lie further from one edge or both than is given, and one just inside the true gap may be missed."], "on_the_method": {"known_error": "This sort of defect wasn't checked systematically, but donors' levels deeper than 0.1 eV were 0.3 eV from measured ones on average, and anion vacancies' 0.5 eV."}}, "run_times": {"this_property": ["Our DFT code, r²SCAN single point, 2 runs (16 atoms): 10 s (24 k-points) and 18 s (96 k-points) on 4 vCPUs (AMD EPYC).", "Our DFT code, r²SCAN single point with band energies (16 atoms, 24 k-points, bands at 36 k-points): 7 s on 16 vCPUs (AMD EPYC).", "Our DFT code, r²SCAN single point with band energies, 2 runs (16 atoms, 24 k-points): 9 s (bands at 7 k-points) and 11 s (bands at 12 k-points) on 4 vCPUs (AMD EPYC).", "Our DFT code, HSE06 single point with band energies (16 atoms, 3×3×3 k-mesh, bands at 2 k-points): 81 s on 16 vCPUs (AMD EPYC).", "Our DFT code, r²SCAN single point with band energies (16 atoms, 54 k-points, bands at 4 k-points): 15 s on 4 vCPUs (AMD EPYC).", "Our DFT code, r²SCAN DFPT Γ-point phonons, permittivity and Born charges with their ground state (16 atoms, 24 k-points, further k-points of its own for the field's response): 32 s on 16 vCPUs (AMD EPYC).", "pydefect, finite-size charge corrections, 13 runs: 2 to 3 s each on 4 vCPUs, summing to 29 s.", "Its runs, timed or not, include those on the perfect crystal, and the semilocal search for the defect's structures."]}}